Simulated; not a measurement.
{"formula": "Zr6Ni2N", "space_group": "C2/m", "property": "orbital make-up of the electronic states", "method": {"name": "r²SCAN, with Löwdin's projections of the states", "program": "our DFT code", "known_error": "In our tests on 61 crystals, our DFT code and VASP agreed within 0.05 eV on a centre and 1 point on a share nine times in ten, but another choice of orbitals often changes a share by 10 to 60% of itself, and typically moves a centre by 0.1 eV, or by 0.3 for an early metal's d and 0.7 for a metal's p."}, "notes": ["Our DFT code projects the states on free atoms' orbitals, made orthogonal by Löwdin's method, and our own script averages over energy, so counts and shares are approximate.", "A shell's centre is the mean energy of the middle 80% of its filled states, over all its element's atoms, and its marks are the means around their 10% and 90% points. Its count includes its share of the bonds, so a formally empty shell has one too.", "What a shell has below the lowest energy that is counted, as in the 2s bands of N, O and F, is left out, so its count can be short.", "Energies are from the Fermi level, and states are counted down to −12 eV. A shell may have gaps between its marks, so its centre is a mean and needn't be a level. Weight in a distant band can pull a mark far out, and the centre too.", "Densities of states are of both spins, and are converged to about 5%, except beside narrow peaks and in dips. Those at the Fermi level are averaged over about 0.1 eV, so beside a steep edge they take in its tail.", "The rest of the states lies in shells that aren't named, such as most elements' outer s, or in no orbital, as between the atoms. Most metals' empty p shells aren't projected on, so their neighbours' counts and shares take in part of that weight."], "values": {"filled_shells": {"Zr 4d": {"electrons_per_atom": 3.0, "centre_eV": -1.8, "lower_mark_eV": -4.3, "upper_mark_eV": -0.3}, "Ni 3d": {"electrons_per_atom": 8.8, "centre_eV": -2.47, "lower_mark_eV": -3.1, "upper_mark_eV": -1.4}, "N 2p": {"electrons_per_atom": 4.1, "centre_eV": -4.86, "lower_mark_eV": -5.6, "upper_mark_eV": -2.7}}, "states_at_the_fermi_level_per_eV_per_atom": 0.72, "mean_states_per_eV_per_atom_in_ranges_from_the_fermi_level": {"−1.5 to 0 eV": 0.93, "−0.3 to 0 eV": 0.82, "0 to 0.3 eV": 0.69, "0 to 1.5 eV": 0.87}, "shares_at_the_fermi_level_percent": {"Zr 4d": 71, "Ni 3d": 11, "N 2p": 1, "the rest": 17}, "states_at_the_fermi_level_per_eV_per_atom_of_its_element": {"Zr 4d": 0.77, "Ni 3d": 0.36, "N 2p": 0.059}}, "structure": {"cell": {"a": 10.954, "b": 3.307, "c": 8.948, "beta": 92.18}, "sites": [["Zr", "4i", 0.0728, 0, 0.2433], ["Zr", "4i", 0.3635, 0, 0.44], ["Zr", "4i", 0.3699, 0, 0.0587], ["Ni", "4i", 0.2376, 0, 0.7498], ["N", "2a", 0, 0, 0]], "relaxed_in": "r²SCAN", "starting_structure": "a calculated one from the Alexandria database"}, "ground_state": {"method": "r²SCAN", "program": "our DFT code", "energy_above_hull_meV_per_atom": 11, "magnetic_order": "none"}, "notes_on_the_results": {"notes": ["Within 1.5 eV of the Fermi level the density of states, per eV and atom and averaged over about 0.1 eV, is highest (1.16) at +1.20 eV. Within 1.5 eV of the Fermi level it is lowest (0.61) at the upper end of that range."]}, "run_times": {"this_property": ["Our DFT code, r²SCAN single point with density of states (9 atoms, 484 k-points, 3,528-point k-mesh for the density of states): 56 s on 16 vCPUs (AMD EPYC)."]}}